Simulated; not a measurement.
{"formula": "CsHg2MnCl8", "space_group": "P-1", "property": "Bader charges", "method": {"name": "r²SCAN+U+rVV10 (U = 1.7 eV on Mn), with Bader's analysis of the density", "program": "our DFT code", "known_error": "In our tests on over 100 crystals, our DFT code's and VASP's mean charges of an element differed by 0.01 e in the median, and by about 0.3 e at most, in perchlorates, where our DFT code's match a calculation with all the electrons."}, "notes": ["Sites are numbered by element in the order of the structure's list, and are given only where an element's atoms differ by 0.05 e or more.", "A Bader charge is not an oxidation state: in a salt it's usually smaller, and in an alloy it also counts how the atoms share the space.", "Our own script averages the atoms' charges, and gives any maximum of the density on a bond between two like atoms of a non-metal or metalloid to those atoms.", "The values leave out spin–orbit coupling.", "The remaining notes are on the crystal's structure and ground state.", "In our tests on five chlorides and bromides, the gap in r²SCAN with a U was up to 1.5 eV too narrow.", "r²SCAN+U+rVV10 can choose the wrong magnetic order, or give one to a crystal that really has none."], "structure": {"cell": {"a": 6.566, "b": 6.769, "c": 8.237, "alpha": 108.63, "beta": 94.07, "gamma": 101.31}, "sites": [["Cs", "1a", 0, 0, 0], ["Hg", "2i", 0.4534, 0.2973, 0.7374], ["Mn", "1g", 0, 0.5, 0.5], ["Cl", "2i", 0.0797, 0.5536, 0.245], ["Cl", "2i", 0.2358, 0.8119, 0.6498], ["Cl", "2i", 0.2945, 0.2713, 0.4677], ["Cl", "2i", 0.453, 0.7412, -0.0024]], "relaxed_in": "r²SCAN+U+rVV10 (U = 1.7 eV on Mn)", "starting_structure": "a calculated one from the Alexandria database"}, "values": {"mean_charges_e": {"Cs": 0.89, "Hg": 0.9, "Mn": 1.6, "Cl": -0.53}, "charges_of_unlike_sites_e": {"Cl1": -0.6, "Cl2": -0.6, "Cl3": -0.48, "Cl4": -0.46}, "mean_basin_volumes_Å3": {"Cs": 38.5, "Hg": 24.8, "Mn": 9.7, "Cl": 29.7}}, "ground_state": {"method": "r²SCAN+U+rVV10", "program": "our DFT code", "energy_above_hull_meV_per_atom": 53, "magnetic_order": "antiferromagnetic"}, "run_times": {"this_property": ["Our DFT code, r²SCAN+U+rVV10 single point with Bader charges (24 atoms, 72 k-points, spin-polarised): 1.9 min on 16 vCPUs (Intel Xeon)."]}}